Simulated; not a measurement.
{"formula": "Li3N", "space_group": "P6/mmm", "property": "band gap", "method": {"name": "HSE06, without phonons or spin–orbit coupling, but for the values that name the coupling", "program": "dft", "known_error": "In our tests on 150 semiconductors to which it gave 1 to 4 eV, HSE06 missed the measured gap by 0.3 eV on average, and was up to about 1 eV too narrow in ionic ones."}, "values": {"band_gap_eV": 2.0, "gap_type": "indirect", "valence_top_at": "A", "conduction_bottom_at": "Γ", "least_direct_gap_eV": 2.22, "least_direct_gap_at": "Γ", "band_gap_with_spin_orbit_eV": 2.0}, "measured": ["The measured band gap is 2.18 eV, an indirect gap, at an unstated temperature, by photoluminescence and excitation spectroscopy, taken here to be of the form with space group P6/mmm (quoted by Mohn et al., Journal of Chemical Theory and Computation, 2026).", "A measured gap includes the effects of vibrations and of spin–orbit coupling, which usually narrow it, and an optical one is lower again by the exciton's binding. Where the gap is indirect, a value that isn't said to be direct or indirect may be the lowest direct gap.", "Measured: band gap 2.18 eV (hexagonal alpha-Li3N, single crystal, optical measurement).", "Measured: band gap 2.2 eV (300 K)."], "structure": {"cell": {"a": 3.61, "c": 3.856}, "sites": [["Li", "1a", 0, 0, 0], ["Li", "2d", "1/3", "2/3", 0.5], ["N", "1b", 0, 0, 0.5]], "relaxed_in": "r²SCAN", "starting_structure": "a measured one from the Crystallography Open Database"}, "ground_state": {"method": "r²SCAN", "program": "dft", "energy_above_hull_meV_per_atom": 0, "band_gap_eV": 1.48, "magnetic_order": "none"}, "notes_on_the_results": {"notes": ["Spin–orbit coupling doesn't change the gap in r²SCAN on this structure, and so is taken not to change HSE06's."]}, "run_times": {"this_property": ["HSE06 single point with band energies (4 atoms, 448 k-points, bands at 4 k-points): 8 s on 16 vCPUs (AMD EPYC).", "r²SCAN+SOC single point with band energies (4 atoms, 294 k-points, with a search for the band edges over many further k-points): 5 s on 4 vCPUs (AMD EPYC).", "Together these used 2.5 vCPU-minutes.", "Of these, the runs added for a study of the band edges with spin–orbit coupling (methods run: r²SCAN+SOC) used 20 vCPU-seconds.", "A calculation may also rest on runs that weren't added for it."]}}